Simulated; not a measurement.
{"formula": "LaNi", "space_group": "Cmcm", "property": "relaxed structure and ground state", "method": {"name": "LDA", "program": "dft", "in_general": "The crystal is relaxed with density functional theory in a plane-wave PAW code, using LDA, the local density approximation, with spin. DFT starts from a learned potential's guess (PET-MAD or PET-OMat) where that lies near the starting structure, and from the starting structure too where the guess goes far. A few collinear magnetic orders are tried wherever a moment survives, and the relaxation keeps the starting symmetry unless such an order lowers it. All this is at 0 K, for perfectly ordered crystals, without zero-point energy, spin–orbit coupling, a Hubbard U or long-range dispersion forces.", "caveats": ["Its PAW files were made for PBE, and in tests two programs' LDA formation energies typically differed by 0.01 eV per atom, and by 0.02 in oxides."]}, "values": {"volume_Å3_per_atom": 20.87, "density_g_per_cm3": 7.86, "formation_energy_eV_per_atom": -0.291, "band_gap_eV": 0.0, "magnetic_order": "none"}, "structure": {"cell": {"a": 3.744, "b": 10.564, "c": 4.221}, "sites": [["La", "4c", 0, 0.1346, 0.25], ["Ni", "4c", 0, 0.4245, 0.25]], "relaxed_in": "LDA", "starting_structure": "a calculated one from the Materials Project", "before_relaxation": {"space_group": "Cmcm", "cell": {"a": 3.81, "b": 10.904, "c": 4.363}, "sites": [["La", "4c", 0, 0.1335, 0.25], ["Ni", "4c", 0, 0.4272, 0.25]]}}, "notes_on_the_results": {"notes": ["Relaxed LaNi: space group Cmcm, 4 atoms in the primitive cell, 20.87 Å³ per atom, 7.86 g/cm³", "Neighbours: La has 7 Ni (4 at 2.89, 2 at 2.90 and 1 at 3.06 Å) and 8 La (2 at 3.54, 4 at 3.73 and 2 at 3.74 Å). Ni has 2 Ni at 2.65 Å and 7 La (4 at 2.89, 2 at 2.90 and 1 at 3.06 Å).", "Formation energy: −0.291 eV per atom, from double hcp La (space group P6_3/mmc) and ferromagnetic fcc Ni (space group Fm-3m).", "Magnetism: no moments. No lower state came from starting with parallel or opposed spins.", "Band gap (LDA): none, so it is a metal. The density of states at the Fermi level, averaged over about 0.1 eV, is 0.78 per eV per atom."]}, "run_times": {"this_calculation": ["LDA single point, 16 runs: from 4 s (4 atoms, 540 k-points, light settings) to 14 s (8 atoms, 270 k-points, spin-polarised, light settings) on 4 vCPUs, summing to 2.5 min.", "LDA relaxation (4 atoms, 480 k-points, 6 steps): 17 s on 4 vCPUs (AMD EPYC).", "LDA relaxation (4 atoms, 2,700 k-points, 5 steps): 11 s on 16 vCPUs (AMD EPYC).", "LDA single point with band energies (4 atoms, 540 k-points, bands at 447 k-points): 10 s on 4 vCPUs (AMD EPYC).", "Together these used 15 vCPU-minutes."]}}